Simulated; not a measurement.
{"formula": "Ag2CoScF7", "space_group": "Imma", "property": "lattice thermal conductivity", "of": {"temperature_K": 300}, "method": {"name": "harmonic phonons by finite displacements in r²SCAN+U", "program": "Our DFT code for the forces and phonopy 4.13 for the interpolation, with our own scripts for the force constants and sums", "known_error": "In our tests of r²SCAN, 11 of 136 crystals with a measured structure had an imaginary mode, and in 7 crystals whose lowest mode was at 20i to 73i cm⁻¹, VASP's lay within 9 cm⁻¹ of it."}, "notes": ["Wavevectors q are in the reciprocal axes of the conventional cell. After ≡ comes the shortest equivalent one.", "The remaining notes are on the crystal's structure and ground state.", "In our tests on five chlorides and bromides, the gap in r²SCAN with a U was up to 1.5 eV too narrow. We have tested no fluoride, whose gap may be several eV too narrow.", "r²SCAN+U can choose the wrong magnetic order, or give one to a crystal that really has none."], "structure": {"cell": {"a": 7.486, "b": 10.544, "c": 7.804}, "sites": [["Ag", "4a", 0, 0, 0], ["Ag", "4c", 0.25, 0.25, 0.25], ["Co", "4d", 0.25, 0.25, 0.75], ["Sc", "4b", 0, 0, 0.5], ["F", "4e", 0, 0.25, 0.8369], ["F", "8h", 0, 0.0941, 0.271], ["F", "16j", 0.1982, 0.1186, 0.5646]], "relaxed_in": "r²SCAN+U (U = 2.3 eV on Co)", "starting_structure": "a calculated one from the Materials Cloud three-dimensional crystals database, as copied in the data set Massive Atomic Diversity"}, "values": {"conductivity_W_per_m_K": null}, "ground_state": {"method": "r²SCAN+U", "program": "our DFT code", "energy_above_hull_meV_per_atom": 19, "magnetic_order": "antiferromagnetic"}, "notes_on_the_results": {"notes": ["No conductivity was calculated, since the Boltzmann equation needs every phonon to be real.", "There are imaginary modes at 5 of the 5 wavevectors that were calculated. The lowest calculated mode is 32i cm⁻¹ at the zone-boundary point q = (0, 0, 1) ≡ (0, 1, 0). It has 62% of its kinetic energy on Ag and 34% on F, and moves the atoms mostly along b. So the crystal would distort at 0 K, unless zero-point motion prevents it. Heat can make such a structure stable, which harmonic phonons can't show."]}, "run_times": {"this_property": ["Our DFT code, r²SCAN+U single point, 93 runs (spin-polarised): from 29 s (22 atoms, 128 k-points) to 9.1 min (44 atoms, 64 k-points) on 16 vCPUs (AMD EPYC), summing to 7.2 h.", "Our DFT code, PBEsol+U single point, 4 runs (22 atoms, spin-polarised): from 11 s (16 k-points, light settings) to 23 s (3×3×3 k-mesh) on 4 vCPUs (AMD EPYC), summing to 62 s.", "Our DFT code, PBEsol+U search for the lowest filling of the orbitals, 2 runs (22 atoms, 2×2×2 k-mesh, spin-polarised, light settings): 19 s to 1.7 min each on 4 vCPUs (AMD EPYC).", "Our DFT code, PBEsol+U relaxation, 2 runs (22 atoms, spin-polarised): 17 s (3×3×3 k-mesh, 7 steps) and 21 s (5×5×5 k-mesh, 2 steps) on 16 vCPUs (AMD EPYC).", "Our DFT code, PBEsol+U single point with band energies, 2 runs (22 atoms, 5×5×5 k-mesh, spin-polarised): 17 s (bands at 15 k-points) and 38 s (bands at 78 k-points) on 16 vCPUs (AMD EPYC).", "Our DFT code, PBEsol+U DFPT permittivity and Born charges with their ground state (22 atoms, 48 k-points, 96-point k-mesh for the field's response in a reduced basis, spin-polarised): 7.3 min on 16 vCPUs (AMD EPYC).", "phonopy, phonon spectrum and thermal properties from given force constants (22 atoms): 7 s on 4 vCPUs (AMD EPYC).", "phonopy, phonon density of states from given force constants (22 atoms): 4 s on 4 vCPUs (AMD EPYC).", "Together these used 118 vCPU-hours."]}}